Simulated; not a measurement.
{"material": "Ga(010) on BN(110) (zinc blende structure)", "family": "metal films on covalent crystals", "design": {"metal": "Ga(010)", "substrate": "cBN(110)"}, "interface": "Ga(010) on BN(110) (zinc blende structure)", "metal_structure": "α-gallium", "model": "A clean film on a clean face, at 0 K. It is strained to a common cell with at least six of its atoms to a layer, and never to a smaller one or a multiple of that, even where the two lattices match, so it usually meets the face at many different sites. The work of adhesion is the work to part them, or twice the metal's surface energy if that is less. The contact angle follows from it by the Young–Dupré equation.", "method": "r²SCAN+rVV10 with PAW at 450 eV, in the DFT code. The learned potential PET-MAD searched for the face's reconstruction and the film's placing, and DFT relaxed the lowest that it found, with the ceramic's lower half held and the film's outer layers rigid. There is no dipole correction. Each material's crystal and surface energy, and an insulator's band edges, were calculated once beforehand, and aren't among this design's timed runs.", "check_against_measurements": {"summary": "This method failed its check. The work of adhesion was compared with published wetting, mostly read at second hand. Nearly all is of liquid drops, whose works were divided by 0.78, the median ratio of the liquids' measured tensions to the calculated surface energies. On 27 pairs, changes were 0.65 J/m² off, where 0.45 was allowed and predicting none gives 0.61, and the values were 0.7 J/m² too high on average, perhaps because the measured faces were oxidised. Changes of metal on one crystal were 0.44 off, against 0.70, and changes of crystal 0.92, against 0.36. The angle was not scored, and the height and the barrier are unchecked. Only six of the listed crystals were compared, and no film of Sb, Bi or a compound.", "properties": {}}, "known_limit": "The work to part is the strained film's, while the metal's surface energy is the unstrained one. The contact angle, the cap on the work of adhesion and any interface energy therefore mix the two, and may be biased where the strain changes the film's area by over 5%, as it does in this cell. The size of that bias wasn't calculated.", "caution": "Some of these results are doubtful; see the notes after them.", "work_of_adhesion_J_per_m2": 0.79, "work_to_part_J_per_m2": 0.79, "work_to_part_before_sides_relax_J_per_m2": 1.99, "work_to_part_by_PET_MAD_J_per_m2": 0.27, "given_back_as_sides_relax_J_per_m2": {"film": 0.22, "ceramic": 0.99}, "contact_angle_degrees": 114, "metal_surface_energy_J_per_m2": 1.32, "ceramic_surface_energy_mean_of_both_faces_J_per_m2": 3.31, "first_layer_above_highest_ceramic_atom_angstrom": 1.81, "first_layer_to_nearest_ceramic_atom": {"Ga–B": {"least_angstrom": 2.13, "mean_angstrom": 2.42, "film_atoms": 6, "film_atoms_near_the_least": 4, "near_means_within_angstrom": 0.35}, "Ga–N": {"least_angstrom": 2.14, "mean_angstrom": 2.26, "film_atoms": 6, "film_atoms_near_the_least": 5, "near_means_within_angstrom": 0.35}}, "in_the_top_angstrom_of_a_cell_of_the_bare_face": "1 N and 1 B", "area_angstrom2": 55.2, "film_principal_strains": [-0.0164, -0.0664], "angle_as_laid_between_film_shortest_in_plane_bond_and_face_shortest_repeat_degrees": 0.3, "k_mesh": [6, 2, 1], "electron_barrier_with_HSE06_edges_eV": 2.78, "ceramic_HSE06_gap_on_its_mesh_eV": 5.8, "barrier_range_over_the_middle_atoms_eV": 0.84, "barrier_definition": "The bulk's HSE06 conduction edge, lined up on the electrostatic potential at the slab's middle atoms, less the slab's r²SCAN+rVV10 Fermi level. The range is the span of those atoms' line-ups. That span is between single sites of a thin, relaxed slab, and isn't the mean's error. In 173 test designs the innermost atoms alone moved the mean by at most about 0.25 eV.", "bulk_HSE06_and_r2SCAN_edges_seconds_on_16_CPUs": 7, "crystals": ["Ga is indexed in Cmce, with a = 4.461 Å, b = 7.564 Å, c = 4.491 Å, as DFT relaxed it."], "structure_relaxed_by_PET_MAD": {"cell_angstrom": [[2.55, 3.607, 0.0], [-10.201, 7.213, 0.0], [0.0, 0.0, 29.861]], "elements": ["B", "B", "B", "B", "B", "B", "N", "N", "N", "N", "N", "N", "B", "B", "B", "B", "B", "B", "N", "N", "N", "N", "N", "N", "B", "B", "B", "B", "B", "B", "N", "N", "N", "N", "N", "N", "B", "B", "B", "B", "B", "B", "N", "N", "N", "N", "N", "N", "B", "B", "B", "B", "B", "B", "N", "N", "N", "N", "N", "N", "B", "B", "B", "B", "B", "B", "N", "N", "N", "N", "N", "N", "B", "B", "B", "B", "B", "B", "N", "N", "N", "N", "N", "N", "Ga", "Ga", "Ga", "Ga", "Ga", "Ga", "Ga", "Ga", "Ga", "Ga", "Ga", "Ga", "Ga", "Ga", "Ga", "Ga", "Ga", "Ga", "Ga", "Ga", "Ga", "Ga", "Ga", "Ga", "Ga", "Ga", "Ga", "Ga", "Ga", "Ga", "Ga", "Ga", "Ga", "Ga", "Ga", "Ga"], "positions_angstrom": [[-6.375, 8.829, 5.712], [-3.825, 5.222, 5.712], [-6.375, 5.222, 5.712], [-1.275, 5.222, 5.712], [-8.925, 8.829, 5.712], [-1.275, 1.615, 5.712], [-7.65, 8.166, 5.5], [-5.1, 4.559, 5.5], [-5.1, 8.166, 5.5], [-2.55, 4.559, 5.5], [0.0, 0.953, 5.5], [0.0, 4.559, 5.5], [-7.651, 7.201, 6.72], [-2.55, 7.201, 6.72], [-5.1, 7.201, 6.72], [-2.55, 3.594, 6.72], [-7.651, 10.807, 6.72], [0.0, 3.594, 6.72], [-8.926, 6.325, 6.745], [-3.825, 6.325, 6.745], [-6.375, 6.325, 6.745], [-3.825, 2.718, 6.745], [1.275, 2.718, 6.745], [-1.275, 2.718, 6.745], [-6.376, 9.006, 8.065], [-3.825, 5.4, 8.065], [-6.376, 5.4, 8.065], [-1.275, 5.4, 8.065], [-8.926, 9.006, 8.065], [-1.275, 1.793, 8.065], [-7.651, 8.108, 8.053], [-5.1, 4.502, 8.053], [-5.1, 8.108, 8.053], [-2.55, 4.502, 8.053], [0.0, 0.895, 8.053], [0.0, 4.502, 8.053], [-7.651, 7.213, 9.327], [-5.101, 3.607, 9.327], [-5.101, 7.213, 9.327], [-2.55, 3.607, 9.327], [0.0, 0.0, 9.327], [0.0, 3.607, 9.327], [-8.926, 6.312, 9.327], [-3.826, 6.312, 9.327], [-6.376, 6.312, 9.327], [-3.826, 2.705, 9.327], [1.275, 2.705, 9.327], [-1.275, 2.705, 9.327], [-6.379, 9.009, 10.578], [-3.819, 5.399, 10.573], [-6.368, 5.399, 10.567], [-1.276, 5.412, 10.596], [-8.934, 9.02, 10.603], [-1.278, 1.807, 10.598], [-7.65, 8.114, 10.625], [-5.103, 4.51, 10.601], [-5.099, 8.117, 10.62], [-2.553, 4.512, 10.595], [0.003, 0.899, 10.614], [-0.001, 4.513, 10.602], [-7.651, 7.21, 11.9], [-2.544, 7.204, 11.885], [-5.087, 7.193, 11.876], [-2.553, 3.606, 11.887], [-7.665, 10.834, 11.904], [-0.009, 3.623, 11.881], [-8.92, 6.331, 11.922], [-3.828, 6.335, 11.913], [-6.37, 6.343, 11.916], [-3.831, 2.729, 11.888], [1.271, 2.721, 11.902], [-1.277, 2.722, 11.88], [-6.362, 8.868, 12.937], [-3.823, 5.232, 12.952], [-6.34, 5.248, 12.917], [-1.302, 5.356, 13.102], [-8.936, 8.969, 13.11], [-1.271, 1.758, 13.118], [-7.625, 8.155, 13.194], [-5.11, 4.561, 13.14], [-5.082, 8.198, 13.216], [-2.569, 4.541, 13.096], [0.005, 0.908, 13.158], [-0.015, 4.545, 13.123], [-1.253, 8.997, 15.634], [-5.101, 11.374, 15.258], [-8.266, 14.04, 14.617], [-2.417, 11.211, 15.26], [-5.658, 14.136, 14.859], [-8.902, 17.068, 15.088], [-2.7, 7.324, 16.93], [-6.486, 9.576, 16.668], [-9.799, 11.812, 16.679], [-3.87, 9.544, 16.721], [-7.188, 12.19, 16.706], [-9.79, 14.477, 16.754], [-3.308, 10.167, 19.155], [-6.709, 12.572, 19.155], [-10.109, 14.976, 19.155], [-0.767, 10.155, 19.155], [-4.167, 12.56, 19.155], [-7.568, 14.964, 19.155], [-4.584, 8.364, 20.58], [-7.984, 10.768, 20.58], [-11.384, 13.173, 20.58], [-2.042, 8.352, 20.58], [-5.442, 10.756, 20.58], [-8.843, 13.161, 20.58], [-1.608, 8.965, 22.936], [-5.009, 11.37, 22.936], [-8.409, 13.774, 22.936], [-2.467, 11.357, 22.936], [-5.867, 13.762, 22.936], [-9.268, 16.166, 22.936], [-2.883, 7.162, 24.361], [-6.284, 9.566, 24.361], [-9.684, 11.971, 24.361], [-3.742, 9.554, 24.361], [-7.142, 11.958, 24.361], [-10.543, 14.363, 24.361]]}, "structure_relaxed_by_DFT": {"cell_angstrom": [[2.55, 3.607, 0.0], [-10.201, 7.213, 0.0], [0.0, 0.0, 29.861]], "elements": ["B", "B", "B", "B", "B", "B", "N", "N", "N", "N", "N", "N", "B", "B", "B", "B", "B", "B", "N", "N", "N", "N", "N", "N", "B", "B", "B", "B", "B", "B", "N", "N", "N", "N", "N", "N", "B", "B", "B", "B", "B", "B", "N", "N", "N", "N", "N", "N", "B", "B", "B", "B", "B", "B", "N", "N", "N", "N", "N", "N", "B", "B", "B", "B", "B", "B", "N", "N", "N", "N", "N", "N", "B", "B", "B", "B", "B", "B", "N", "N", "N", "N", "N", "N", "Ga", "Ga", "Ga", "Ga", "Ga", "Ga", "Ga", "Ga", "Ga", "Ga", "Ga", "Ga", "Ga", "Ga", "Ga", "Ga", "Ga", "Ga", "Ga", "Ga", "Ga", "Ga", "Ga", "Ga", "Ga", "Ga", "Ga", "Ga", "Ga", "Ga", "Ga", "Ga", "Ga", "Ga", "Ga", "Ga"], "positions_angstrom": [[-6.375, 8.829, 5.712], [-3.825, 5.222, 5.712], [-6.375, 5.222, 5.712], [-1.275, 5.222, 5.712], [-8.925, 8.829, 5.712], [-1.275, 1.615, 5.712], [-7.65, 8.166, 5.5], [-5.1, 4.559, 5.5], [-5.1, 8.166, 5.5], [-2.55, 4.559, 5.5], [0.0, 0.953, 5.5], [0.0, 4.559, 5.5], [-7.651, 7.201, 6.72], [-2.55, 7.201, 6.72], [-5.1, 7.201, 6.72], [-2.55, 3.594, 6.72], [-7.651, 10.807, 6.72], [0.0, 3.594, 6.72], [-8.926, 6.325, 6.745], [-3.825, 6.325, 6.745], [-6.375, 6.325, 6.745], [-3.825, 2.718, 6.745], [1.275, 2.718, 6.745], [-1.275, 2.718, 6.745], [-6.376, 9.006, 8.065], [-3.825, 5.4, 8.065], [-6.376, 5.4, 8.065], [-1.275, 5.4, 8.065], [-8.926, 9.006, 8.065], [-1.275, 1.793, 8.065], [-7.651, 8.108, 8.053], [-5.1, 4.502, 8.053], [-5.1, 8.108, 8.053], [-2.55, 4.502, 8.053], [0.0, 0.895, 8.053], [0.0, 4.502, 8.053], [-7.651, 7.213, 9.327], [-5.101, 3.607, 9.327], [-5.101, 7.213, 9.327], [-2.55, 3.607, 9.327], [0.0, 0.0, 9.327], [0.0, 3.607, 9.327], [-8.926, 6.312, 9.327], [-3.826, 6.312, 9.327], [-6.376, 6.312, 9.327], [-3.826, 2.705, 9.327], [1.275, 2.705, 9.327], [-1.275, 2.705, 9.327], [-6.376, 9.008, 10.586], [-3.822, 5.402, 10.608], [-6.363, 5.395, 10.58], [-1.282, 5.402, 10.602], [-8.934, 9.02, 10.615], [-1.28, 1.8, 10.609], [-7.646, 8.112, 10.62], [-5.104, 4.509, 10.594], [-5.099, 8.115, 10.618], [-2.557, 4.504, 10.59], [0.004, 0.896, 10.608], [-0.001, 4.504, 10.598], [-7.644, 7.208, 11.918], [-2.551, 7.199, 11.897], [-5.079, 7.18, 11.899], [-2.56, 3.591, 11.879], [-7.666, 10.833, 11.912], [-0.011, 3.61, 11.896], [-8.918, 6.33, 11.906], [-3.829, 6.325, 11.901], [-6.367, 6.33, 11.912], [-3.843, 2.7, 11.865], [1.275, 2.711, 11.896], [-1.278, 2.7, 11.876], [-6.364, 8.872, 12.933], [-3.831, 5.339, 13.145], [-6.337, 5.233, 12.935], [-1.305, 5.335, 13.114], [-8.929, 8.985, 13.146], [-1.28, 1.761, 13.14], [-7.617, 8.16, 13.182], [-5.118, 4.541, 13.121], [-5.093, 8.207, 13.21], [-2.577, 4.491, 13.094], [0.01, 0.908, 13.16], [-0.016, 4.525, 13.134], [-1.062, 9.423, 15.27], [-5.088, 11.57, 15.331], [-8.302, 14.024, 14.699], [-2.442, 11.484, 15.332], [-5.721, 14.152, 14.839], [-8.622, 17.618, 14.623], [-2.53, 7.406, 16.864], [-6.388, 9.816, 16.666], [-9.992, 12.008, 16.644], [-3.682, 9.671, 16.677], [-7.38, 12.29, 16.747], [-10.002, 14.758, 16.736], [-3.345, 10.394, 19.134], [-6.746, 12.798, 19.134], [-10.146, 15.203, 19.134], [-0.804, 10.382, 19.134], [-4.204, 12.786, 19.134], [-7.604, 15.191, 19.134], [-4.62, 8.591, 20.559], [-8.021, 10.995, 20.559], [-11.421, 13.4, 20.559], [-2.079, 8.579, 20.559], [-5.479, 10.983, 20.559], [-8.88, 13.388, 20.559], [-1.645, 9.192, 22.916], [-5.046, 11.596, 22.916], [-8.446, 14.001, 22.916], [-2.504, 11.584, 22.916], [-5.904, 13.989, 22.916], [-9.305, 16.393, 22.916], [-2.92, 7.389, 24.341], [-6.321, 9.793, 24.341], [-9.721, 12.197, 24.341], [-3.779, 9.781, 24.341], [-7.179, 12.185, 24.341], [-10.58, 14.59, 24.341]]}, "notes_on_the_results": {"warnings": ["The first layer's atoms have moved sideways against one another by 0.5 Å in rms, so that layer has turned or rearranged under the rest of the film, and the results are for that structure. In PET-MAD this placing takes 0.27 J/m² to part, against a median of 0.27 for all 16.", "Ga(010) is a costly face of α-Ga (1.32 J/m², against 0.75 for (100) by the same method), so it overstates how strongly gallium can hold."]}, "run_times": ["search of a film's placings with PET-MAD (120 atoms): 105 s on 16 vCPUs (AMD EPYC).", "r²SCAN+rVV10 relaxation of a slab, 5 runs (36 to 120 atoms): 33 to 1,125 s each on 16 vCPUs (Intel Xeon).", "r²SCAN+rVV10 levels of a slab (120 atoms): 75 s on 16 vCPUs (Intel Xeon)."]}